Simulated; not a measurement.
{"formula": "CaSnTeO6", "space_group": "P312", "property": "phonon spectrum", "method": {"name": "harmonic phonons by finite displacements in r²SCAN", "program": "The DFT code for the forces and phonopy 4.13 for the interpolation, with our own scripts for the force constants and sums", "known_error": "In our tests of r²SCAN on insulators without moments, the highest optical frequency at Γ, without any longitudinal shift, was typically 1.3% from the measured one (91 crystals) and the entropy at 298 K 1.2% (62), with nine in ten within about 6 and 4%, but one soft polar mode was 30% too low."}, "notes": ["The force constants are from frozen waves at 4 distinct wavevectors, on a superlattice that is at least 10 Å across.", "The LO–TO splitting is from Born charges and ε∞ found by perturbation theory with r²SCAN.", "The optical frequencies at Γ are without the shift of the longitudinal modes.", "The sums over the modes are given whether or not the crystal survives to each temperature, and leave out anharmonicity and thermal expansion.", "An instability between the calculated wavevectors could be missed, as could a weak one to a uniform strain.", "The Debye temperature is that of a Debye spectrum with the same mean frequency, and can lie far from the usual one, which rests on the sound waves.", "The dispersion's lines are in the reciprocal axes of the conventional cell, and run from Γ up to the wave that doubles the primitive cell. A point with * is interpolated, which is least sure for the lowest branches, and can make a real mode imaginary. At ζ = 0 the longitudinal modes have their shift for that direction.", "The values leave out spin–orbit coupling.", "The remaining notes are on the crystal's structure and ground state.", "The gap in r²SCAN is typically 20 to 30% too narrow, by our tests."], "structure": {"cell": {"a": 5.282, "c": 5.007}, "sites": [["Ca", "1a", 0, 0, 0], ["Sn", "1d", "1/3", "2/3", 0.5], ["Te", "1f", "2/3", "1/3", 0.5], ["O", "6l", 0.3762, 0.0187, 0.7169]], "relaxed_in": "r²SCAN", "starting_structure": "a calculated one, made by putting other elements into a structure from the Materials Project or the Crystallography Open Database and relaxing it with the learned potential PET-OMat"}, "values": {"has_imaginary_modes": false, "highest_frequency_cm-1": 719, "optical_frequencies_at_gamma_cm-1": [129, 191, 193, 193, 227, 227, 288, 296, 296, 331, 331, 339, 479, 479, 531, 531, 539, 574, 574, 614, 625, 662, 662, 686], "highest_longitudinal_frequency_at_gamma_cm-1": 719, "frequencies_at_zone_boundary_cm-1": {"A": [69, 69, 102, 143, 175, 175, 206, 206, 263, 288, 295, 295, 319, 341, 341, 469, 469, 539, 539, 575, 575, 578, 623, 660, 660, 686, 700], "L": [70, 84, 123, 171, 181, 184, 193, 211, 227, 260, 275, 282, 291, 350, 393, 480, 498, 523, 564, 576, 587, 603, 628, 640, 654, 679, 690], "M": [76, 100, 108, 156, 166, 199, 209, 219, 233, 256, 261, 297, 307, 344, 376, 494, 499, 518, 533, 592, 598, 603, 617, 642, 660, 694, 697]}, "dispersion_cm-1": {"(ζ, 0, 0)": {"ζ = 0": [0, 0, 0, 129, 191, 193, 207, 227, 230, 288, 296, 314, 331, 339, 358, 479, 485, 531, 539, 574, 574, 614, 625, 642, 662, 686, 719], "ζ = 1/4*": [50, 62, 122, 123, 180, 186, 192, 223, 233, 272, 296, 299, 323, 338, 368, 490, 491, 523, 536, 580, 584, 612, 624, 640, 661, 688, 711], "ζ = 1/2": [76, 100, 108, 156, 166, 199, 209, 219, 233, 256, 261, 297, 307, 344, 376, 494, 499, 518, 533, 592, 598, 603, 617, 642, 660, 694, 697]}, "(ζ, ζ, 0)": {"ζ = 0": [0, 0, 0, 129, 191, 193, 207, 227, 230, 288, 296, 314, 331, 339, 358, 479, 485, 531, 539, 574, 574, 614, 625, 642, 662, 686, 719], "ζ = 1/3*": [102, 102, 119, 144, 155, 202, 202, 217, 227, 269, 280, 293, 303, 323, 382, 485, 512, 515, 535, 594, 596, 608, 614, 641, 677, 679, 696], "ζ = 1/2": [76, 100, 108, 156, 166, 199, 209, 219, 233, 256, 261, 297, 307, 344, 376, 494, 499, 518, 533, 592, 598, 603, 617, 642, 660, 694, 697]}, "(0, 0, ζ)": {"ζ = 0": [0, 0, 0, 131, 193, 193, 227, 227, 237, 296, 296, 299, 331, 331, 339, 479, 479, 531, 531, 570, 574, 574, 625, 662, 662, 686, 702], "ζ = 1/4*": [46, 47, 70, 137, 183, 187, 211, 222, 250, 291, 292, 299, 332, 335, 338, 472, 476, 535, 536, 571, 574, 577, 624, 660, 662, 686, 701], "ζ = 1/2": [69, 69, 102, 143, 175, 175, 206, 206, 263, 288, 295, 295, 319, 341, 341, 469, 469, 539, 539, 575, 575, 578, 623, 660, 660, 686, 700]}}, "density_of_states": {"bin_width_cm-1": 40, "percent_of_modes": [0, 4, 6, 5, 9, 10, 5, 9, 4, 3, 0, 1, 6, 7, 9, 6, 8, 7]}, "mean_frequency_cm-1": 386, "mean_frequency_by_element_cm-1": {"Ca": 200, "Sn": 212, "Te": 258, "O": 467}, "debye_temperature_of_the_mean_frequency_K": 740, "widest_gap_cm-1": 70, "branch_groups": [{"branches": 15, "range_cm-1": [0, 399], "kinetic_energy_percent": {"O": 46, "Ca": 20, "Sn": 18, "Te": 16}}, {"branches": 12, "range_cm-1": [469, 719], "kinetic_energy_percent": {"O": 93}}], "zero_point_energy_meV_per_atom": 71.8, "vibrational_free_energy_meV_per_atom": {"50 K": 72, "100 K": 70, "200 K": 62, "298 K": 47, "600 K": -34, "1000 K": -195}, "vibrational_entropy_J_per_K_mol_atoms": {"50 K": 1.1, "100 K": 4.2, "200 K": 11.4, "298 K": 17.9, "600 K": 32.5, "1000 K": 44.6}, "isochoric_heat_capacity_J_per_K_mol_atoms": {"50 K": 2.5, "100 K": 7.0, "200 K": 14.1, "298 K": 18.3, "600 K": 22.9, "1000 K": 24.2}, "isochoric_specific_heat_at_298_K_J_per_g_K": 0.431, "mean_on_site_force_constant_N_per_m": {"Ca": 104, "Sn": 455, "Te": 753, "O": 236}, "rms_displacement_along_one_axis_at_298_K_Å": {"Ca": 0.083, "Sn": 0.068, "Te": 0.063, "O": 0.084}, "rms_displacement_along_one_axis_at_0_K_Å": {"Ca": 0.048, "Sn": 0.032, "Te": 0.029, "O": 0.055}, "rms_displacement_by_axis_at_298_K_Å": {"Ca": {"c": 0.077, "perpendicular to c": 0.086}, "Sn": {"c": 0.082, "perpendicular to c": 0.06}, "Te": {"c": 0.073, "perpendicular to c": 0.057}, "O": {"c": 0.089, "perpendicular to c": 0.081}}}, "ground_state": {"method": "r²SCAN", "program": "dft", "energy_above_hull_meV_per_atom": 0, "magnetic_order": "none"}, "notes_on_the_results": {"notes": ["The zone's boundary is listed only where a wave doubles the cell. The softest mode there has 37% of its kinetic energy on Sn, 37% on Te and 27% on O, and moves the atoms mostly perpendicular to c."]}, "run_times": {"this_property": ["r²SCAN single point, 13 runs (9 atoms, 192 k-points): 16 to 25 s each on 4 vCPUs (AMD EPYC), summing to 4.7 min.", "r²SCAN single point, 34 runs (18 atoms, 96 k-points): 11 to 24 s each on 16 vCPUs (AMD EPYC), summing to 8.0 min.", "r²SCAN DFPT permittivity and Born charges with their ground state (9 atoms, 96 k-points, further k-points of its own for the field's response): 21 s on 4 vCPUs (AMD EPYC).", "phonopy, phonon spectrum and thermal properties from given force constants (9 atoms): 2 s on 4 vCPUs (Intel Xeon).", "phonopy, phonon density of states from given force constants (9 atoms): 2 s on 4 vCPUs (Intel Xeon).", "phonopy, phonon dispersion from given force constants (9 atoms): 1 s on 4 vCPUs (Intel Xeon).", "Together these used 2.5 vCPU-hours."]}}